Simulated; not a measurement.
{"material": "amorphous Ga₂Hf₂O₇ on GaAs", "family": "amorphous insulators on silicon, germanium and other cubic channels", "design": {"channel": "GaAs", "host": "Ga", "guest": "Hf", "share": 0.5, "nitrogen": 0}, "what": "one cell of amorphous Ga₂Hf₂O₇", "formula": "Ga20Hf20O70", "method": "Quenched from the melt with the learned potential PET-MAD, which also gave the vibrations, and relaxed with its cell in r²SCAN (our DFT code). The gap with vibrations is from one snapshot, so its difference from the gap at rest is noisy. A gap is at Γ. It passes over one filled level for every 20 anions, and up to as many empty ones that are spread over fewer than ten atoms. The optical permittivity is from r²SCAN in VASP.", "check_against_measurements": {"summary": "This method failed its check, against internal photoemission from one group on 12 channels and photoemission from seven groups on silicon. Between channels, a change in the insulator's conduction edge over the channel's valence edge was 0.68 eV off (root mean square), where 0.5 was allowed and predicting no change gives 0.70. A change of insulator was 0.69 eV off for electrons, against 0.64, and 0.87 for holes, against 0.92. Without silica, both were about twice as far off as predicting no change. Against internal photoemission, the conduction edges of insulators other than silica lay 0.5 eV too low on silicon, on average, and 0.5 eV too high on germanium. Barriers for holes were 0.7 eV too high on average, and Al₂O₃'s and HfO₂'s on silicon 0.9 to 2.3 eV too high. Nine of the alloy channels weren't compared, SiGe among them. The channel's gap, which the barrier for electrons subtracts, is unchecked, as are the density, the permittivity and the bonds.", "properties": {}}, "caveats": ["By our own rule, a cell is partly crystallised if its cations' strongest Bragg peak is over half a perfect crystal's. Glassy ones have 0.15 to 0.4 of it, and some lie between.", "The hybrid's gaps of these glasses can miss those of real films by about 2 eV either way. Silica's is 9.9 eV against a measured 8.9 (Afanas'ev and Stesmans, 2000)."], "quench_ps": 15.3, "partly_crystallised": false, "density_g_cm3": 7.116, "optical_permittivity_zz": 3.751, "gap_ev": {"r2scan": 4.0, "hse06": 5.095, "dielectric_dependent_pbe0": 6.001, "dielectric_dependent_pbe0_with_vibrations": 5.839}, "cations": {"Ga": {"anions_around": 4.55, "median_bond_angstrom": 1.882}, "Hf": {"anions_around": 6.4, "median_bond_angstrom": 2.108}}, "largest_force_left_ev_angstrom": 0.041, "structure_from_learned_potential": {"lattice_angstrom": [[11.253, 0.0, 0.0], [0.0, 11.253, 0.0], [0.0, 0.0, 11.253]], "sites_fractional": [["Ga", 0.6827, 0.1271, 0.8673], ["O", 0.4868, 0.7454, 0.0314], ["O", 0.5137, 0.0143, 0.3334], ["Hf", 0.781, 0.7346, 0.1852], ["O", 0.4759, 0.5111, 0.9626], ["Hf", 0.2476, 0.721, 0.5794], ["O", 0.8775, 0.6413, 0.4695], ["O", 0.9356, 0.4224, 0.5868], ["Hf", 0.85, 0.4827, 0.0747], ["O", 0.2532, 0.6537, 0.0254], ["O", 0.8617, 0.3722, 0.925], ["O", 0.2106, 0.0075, 0.0931], ["O", 0.0576, 0.05, 0.8089], ["Hf", 0.8403, 0.477, 0.7708], ["O", 0.3566, 0.6469, 0.7538], ["Ga", 0.7806, 0.7316, 0.8694], ["O", 0.476, 0.5492, 0.2291], ["Hf", 0.1652, 0.1704, 0.7593], ["O", 0.1737, 0.848, 0.8925], ["O", 0.3889, 0.8473, 0.6539], ["Hf", 0.2942, 0.8339, 0.0465], ["O", 0.5612, 0.9872, 0.5901], ["O", 0.4542, 0.3863, 0.7297], ["Hf", 0.4186, 0.3406, 0.9039], ["O", 0.132, 0.8095, 0.142], ["Ga", 0.5988, 0.2987, 0.7042], ["O", 0.6996, 0.5712, 0.1287], ["Ga", 0.2792, 0.9099, 0.7789], ["O", 0.2604, 0.4256, 0.2745], ["Hf", 0.6454, 0.8989, 0.3854], ["O", 0.3028, 0.0176, 0.463], ["O", 0.1782, 0.8002, 0.4329], ["Hf", 0.2512, 0.1804, 0.0679], ["Ga", 0.5763, 0.3517, 0.4346], ["Hf", 0.7875, 0.9907, 0.076], ["O", 0.9159, 0.054, 0.2041], ["Ga", 0.4009, 0.0069, 0.587], ["Ga", 0.2757, 0.4829, 0.4303], ["O", 0.5102, 0.8024, 0.4557], ["O", 0.099, 0.5889, 0.2868], ["O", 0.6542, 0.5043, 0.4274], ["O", 0.9577, 0.933, 0.0275], ["Ga", 0.339, 0.5904, 0.9018], ["O", 0.9679, 0.8729, 0.4979], ["O", 0.0875, 0.1319, 0.5737], ["Hf", 0.0684, 0.3823, 0.2639], ["Ga", 0.0455, 0.286, 0.5315], ["O", 0.7193, 0.9061, 0.2195], ["O", 0.0692, 0.66, 0.5906], ["O", 0.1343, 0.9981, 0.3149], ["Ga", 0.4072, 0.3993, 0.2162], ["Ga", 0.9293, 0.2388, 0.9953], ["O", 0.1706, 0.8767, 0.648], ["Ga", 0.4151, 0.5176, 0.6455], ["O", 0.9304, 0.7908, 0.2657], ["O", 0.3078, 0.0657, 0.7097], ["Ga", 0.0884, 0.4955, 0.6457], ["O", 0.748, 0.0602, 0.4246], ["O", 0.5746, 0.2506, 0.8693], ["O", 0.9052, 0.8228, 0.7938], ["O", 0.3365, 0.6423, 0.435], ["Hf", 0.8281, 0.1823, 0.295], ["Hf", 0.0948, 0.6416, 0.1216], ["O", 0.1377, 0.2453, 0.1783], ["O", 0.027, 0.5098, 0.8019], ["O", 0.9697, 0.2672, 0.3787], ["O", 0.5108, 0.2951, 0.2927], ["O", 0.6312, 0.7928, 0.8073], ["Hf", 0.8271, 0.4649, 0.4357], ["Ga", 0.0523, 0.9559, 0.1718], ["O", 0.6323, 0.0028, 0.9617], ["O", 0.712, 0.4062, 0.6819], ["O", 0.4365, 0.445, 0.4759], ["O", 0.1256, 0.4057, 0.4438], ["O", 0.56, 0.2346, 0.5529], ["Hf", 0.0237, 0.7178, 0.3929], ["O", 0.74, 0.3029, 0.4002], ["Ga", 0.5417, 0.6002, 0.086], ["Ga", 0.1045, 0.4178, 0.9137], ["O", 0.0559, 0.4643, 0.0692], ["Ga", 0.0207, 0.9094, 0.8779], ["O", 0.0834, 0.2525, 0.9336], ["Ga", 0.541, 0.1433, 0.2335], ["O", 0.2621, 0.4434, 0.8853], ["O", 0.299, 0.2043, 0.8921], ["O", 0.8245, 0.1245, 0.9515], ["O", 0.3798, 0.3191, 0.0779], ["Hf", 0.8821, 0.7634, 0.6142], ["O", 0.7261, 0.8309, 0.5551], ["O", 0.2492, 0.5257, 0.6011], ["Hf", 0.566, 0.7916, 0.6366], ["O", 0.9214, 0.6478, 0.0861], ["O", 0.6584, 0.7203, 0.3171], ["O", 0.3882, 0.1163, 0.174], ["O", 0.7501, 0.8096, 0.019], ["Hf", 0.1193, 0.9713, 0.4979], ["O", 0.5328, 0.6244, 0.5946], ["O", 0.8941, 0.4811, 0.2727], ["Ga", 0.5508, 0.862, 0.9346], ["O", 0.7148, 0.1521, 0.7101], ["O", 0.7998, 0.6385, 0.7066], ["Ga", 0.6701, 0.1091, 0.5594], ["O", 0.3621, 0.8446, 0.2094], ["O", 0.6925, 0.1405, 0.175], ["O", 0.1248, 0.3273, 0.6821], ["Hf", 0.5185, 0.627, 0.4014], ["O", 0.787, 0.5735, 0.9164], ["O", 0.8934, 0.2994, 0.1465], ["Hf", 0.3201, 0.9897, 0.2837], ["O", 0.3926, 0.9102, 0.9067]]}, "structure_after_r2scan": {"lattice_angstrom": [[10.952, 0.094, -0.153], [0.094, 11.663, 0.109], [-0.153, 0.109, 11.119]], "sites_fractional": [["Ga", 0.6782, 0.1266, 0.8652], ["O", 0.4872, 0.741, 0.0323], ["O", 0.5113, 0.0227, 0.3405], ["Hf", 0.7806, 0.7411, 0.186], ["O", 0.4776, 0.5064, 0.9621], ["Hf", 0.2456, 0.719, 0.5897], ["O", 0.8746, 0.6524, 0.4496], ["O", 0.9291, 0.451, 0.5861], ["Hf", 0.856, 0.4909, 0.0801], ["O", 0.2618, 0.645, 0.0295], ["O", 0.8544, 0.3837, 0.9271], ["O", 0.21, 0.9953, 0.0991], ["O", 0.0719, 0.0456, 0.8258], ["Hf", 0.836, 0.4901, 0.7694], ["O", 0.3418, 0.6369, 0.7452], ["Ga", 0.7825, 0.7388, 0.8713], ["O", 0.471, 0.5464, 0.2256], ["Hf", 0.1659, 0.1646, 0.7582], ["O", 0.1766, 0.8378, 0.899], ["O", 0.3954, 0.8424, 0.6627], ["Hf", 0.2983, 0.8213, 0.0544], ["O", 0.5679, 0.9858, 0.5913], ["O", 0.448, 0.3873, 0.7234], ["Hf", 0.4179, 0.341, 0.9019], ["O", 0.1374, 0.7876, 0.154], ["Ga", 0.598, 0.3005, 0.701], ["O", 0.7037, 0.5783, 0.1316], ["Ga", 0.2814, 0.9074, 0.7869], ["O", 0.2412, 0.4587, 0.2353], ["Hf", 0.6425, 0.9008, 0.3871], ["O", 0.3029, 0.0133, 0.4649], ["O", 0.1814, 0.8067, 0.4414], ["Hf", 0.2518, 0.1638, 0.0579], ["Ga", 0.576, 0.3598, 0.4263], ["Hf", 0.7853, 0.9972, 0.0816], ["O", 0.9132, 0.0593, 0.2032], ["Ga", 0.4035, 0.9958, 0.5931], ["Ga", 0.2551, 0.5052, 0.4076], ["O", 0.5081, 0.8045, 0.4566], ["O", 0.1112, 0.6006, 0.328], ["O", 0.6508, 0.5098, 0.4233], ["O", 0.954, 0.9281, 0.03], ["Ga", 0.3342, 0.584, 0.8975], ["O", 0.9638, 0.8775, 0.5018], ["O", 0.0975, 0.1229, 0.5805], ["Hf", 0.0667, 0.356, 0.2525], ["Ga", 0.077, 0.2691, 0.5176], ["O", 0.7096, 0.9098, 0.2178], ["O", 0.0616, 0.6702, 0.5995], ["O", 0.1294, 0.9891, 0.3169], ["Ga", 0.3962, 0.4032, 0.2053], ["Ga", 0.9195, 0.2469, 0.9922], ["O", 0.1693, 0.8726, 0.6571], ["Ga", 0.4096, 0.5107, 0.6271], ["O", 0.9291, 0.8214, 0.2596], ["O", 0.3106, 0.0566, 0.7152], ["Ga", 0.0863, 0.4883, 0.6474], ["O", 0.7461, 0.0672, 0.425], ["O", 0.5738, 0.2515, 0.8684], ["O", 0.9075, 0.8242, 0.7949], ["O", 0.3333, 0.6489, 0.4353], ["Hf", 0.8247, 0.1813, 0.2997], ["Hf", 0.1214, 0.6184, 0.1485], ["O", 0.1489, 0.23, 0.1758], ["O", 0.0272, 0.5054, 0.801], ["O", 0.9808, 0.2464, 0.3795], ["O", 0.4996, 0.2983, 0.2892], ["O", 0.6273, 0.7946, 0.8112], ["Hf", 0.8294, 0.4794, 0.431], ["Ga", 0.0452, 0.9382, 0.1783], ["O", 0.6316, 0.0041, 0.9576], ["O", 0.7061, 0.4118, 0.6898], ["O", 0.4288, 0.4533, 0.4603], ["O", 0.1541, 0.3732, 0.42], ["O", 0.5604, 0.2435, 0.5458], ["Hf", 0.0215, 0.7381, 0.3891], ["O", 0.7446, 0.3152, 0.3915], ["Ga", 0.5407, 0.598, 0.0849], ["Ga", 0.1019, 0.4129, 0.9177], ["O", 0.0567, 0.462, 0.0709], ["Ga", 0.0242, 0.9065, 0.8841], ["O", 0.078, 0.2546, 0.9296], ["Ga", 0.5357, 0.1493, 0.2382], ["O", 0.2587, 0.4424, 0.8806], ["O", 0.3022, 0.2056, 0.8847], ["O", 0.8231, 0.129, 0.9543], ["O", 0.373, 0.3117, 0.0746], ["Hf", 0.8914, 0.7611, 0.6181], ["O", 0.7293, 0.8301, 0.5501], ["O", 0.2349, 0.5247, 0.5837], ["Hf", 0.574, 0.7805, 0.6345], ["O", 0.9364, 0.6436, 0.1209], ["O", 0.6524, 0.7266, 0.3121], ["O", 0.3901, 0.1079, 0.167], ["O", 0.7436, 0.8119, 0.0197], ["Hf", 0.1205, 0.9674, 0.5022], ["O", 0.5289, 0.6221, 0.5925], ["O", 0.9103, 0.4705, 0.2745], ["Ga", 0.5565, 0.8616, 0.9429], ["O", 0.7125, 0.1575, 0.7086], ["O", 0.7858, 0.6489, 0.7035], ["Ga", 0.6629, 0.1122, 0.5577], ["O", 0.3737, 0.845, 0.2177], ["O", 0.6868, 0.1453, 0.1746], ["O", 0.1202, 0.3214, 0.6715], ["Hf", 0.5137, 0.6325, 0.3957], ["O", 0.8085, 0.589, 0.9212], ["O", 0.8979, 0.2993, 0.1478], ["Hf", 0.3202, 0.9861, 0.2827], ["O", 0.3932, 0.912, 0.9204]]}, "run_times": ["r²SCAN and HSE06 on the channel's crystal in our DFT code (8 atoms): 46 s on 16 vCPUs (Intel Xeon).", "melt, quench and vibrations of the glass with PET-MAD, 6 runs (110 atoms): 1,076 to 1,685 s each on 4 vCPUs (Intel Xeon).", "r²SCAN relaxation of the glass in our DFT code, 6 runs (110 atoms): 216 to 539 s each on 16 vCPUs (AMD EPYC).", "levels of the glass in our DFT code, once with HSE06 and twice with dielectric-dependent PBE0, 6 runs (110 atoms): 463 to 854 s each on 16 vCPUs (AMD EPYC, Intel Xeon).", "melt and quench of the insulator on the channel with PET-MAD, 10 runs (243 atoms): 553 to 1,423 s each on 16 vCPUs (AMD EPYC, Intel Xeon).", "r²SCAN relaxation of the stack in our DFT code, 10 runs (243 atoms): 373 to 686 s each on 16 vCPUs (AMD EPYC, Intel Xeon)."]}